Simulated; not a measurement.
{"formula": "BeAlSiO4(OH)", "space_group": "P2_1/c", "property": "dielectric response", "method": {"name": "r²SCAN perturbation theory, at 0 K", "program": "dft"}, "notes": ["Harmonic stretches of bonds to H lie several per cent above the real ones.", "Any group that turns in the real crystal, and would add to the static permittivity, is held here in one orientation.", "The indices and the reflectance, at normal incidence, hold well below the gap and above the vibrations, and the polarisability is by Clausius and Mossotti's relation. A single permittivity is a mean over directions, and the single index and the reflectance follow from the mean electronic permittivity. The principal indices are listed lowest first, and the birefringence is their spread.", "Tensors have x along a and y in the plane of a and b, and a Born tensor is that of the atom at its site's listed position, with a row for each direction of the field. An element's sites are numbered in the structure's order.", "The listed frequencies are harmonic, at Γ and transverse, with each degenerate set given once. Stability away from Γ wasn't calculated.", "The remaining notes are on the crystal's structure and ground state.", "The gap in r²SCAN is typically 20 to 30% too narrow, by our tests."], "values": {"static_permittivity": 6.51, "electronic_permittivity": 2.74, "ionic_permittivity": 3.78, "refractive_index": 1.65, "principal_refractive_indices": [1.647, 1.65, 1.667], "birefringence": 0.019, "reflectance_below_the_gap": 0.061, "electronic_polarisability_Å3_per_formula_unit": 6.83, "static_permittivity_tensor": [[6.81, 0, -0.55], [0, 6.47, 0], [-0.55, 0, 6.25]], "electronic_permittivity_tensor": [[2.73, 0, 0.03], [0, 2.72, 0], [0.03, 0, 2.76]], "born_charges_e": [{"site": "Be", "mean": 1.89, "tensor": [[1.7, -0.1, -0.04], [-0.03, 2.01, -0.12], [0.01, 0.06, 1.96]]}, {"site": "Al", "mean": 3.05, "tensor": [[3.19, 0.02, 0.04], [-0.11, 2.89, -0.07], [-0.03, 0.02, 3.06]]}, {"site": "H", "mean": 0.49, "tensor": [[0.6, 0, 0.06], [-0.01, 0.43, 0], [0.07, 0, 0.42]]}, {"site": "Si", "mean": 3.21, "tensor": [[3.1, 0, 0.09], [0.07, 3.22, 0.1], [0.08, 0.09, 3.31]]}, {"site": "O1", "mean": -1.79, "tensor": [[-1.27, 0.15, 0.15], [0.17, -2.19, -0.1], [0.1, -0.16, -1.91]]}, {"site": "O2", "mean": -1.77, "tensor": [[-1.72, 0.22, 0.32], [0.25, -1.62, 0.26], [0.31, 0.25, -1.99]]}, {"site": "O3", "mean": -1.81, "tensor": [[-1.75, 0.41, -0.29], [0.42, -1.66, 0.09], [-0.28, 0.05, -2.02]]}, {"site": "O4", "mean": -1.84, "tensor": [[-2.17, 0.48, -0.26], [0.45, -1.66, 0.03], [-0.23, 0.01, -1.68]]}, {"site": "O5", "mean": -1.42, "tensor": [[-1.68, 0.26, -0.06], [0.27, -1.42, -0.04], [-0.04, -0.06, -1.15]]}], "infrared_active_frequencies_cm-1": [91, 115, 183, 206, 231, 294, 299, 310, 340, 367, 371, 372, 381, 393, 394, 412, 423, 443, 454, 496, 505, 532, 534, 539, 565, 583, 592, 598, 617, 621, 649, 653, 667, 678, 734, 762, 774, 805, 807, 871, 888, 891, 894, 909, 914, 931, 1027, 1065, 1074, 3723, 3732], "permittivity_that_each_adds": [0.0, 0.03, 0.02, 0.0, 0.0, 0.0, 0.0, 0.08, 0.05, 0.02, 0.0, 0.0, 0.02, 0.01, 0.65, 0.19, 0.09, 0.3, 0.01, 0.04, 0.23, 0.0, 0.17, 0.11, 0.08, 0.04, 0.21, 0.03, 0.06, 0.0, 0.04, 0.2, 0.08, 0.04, 0.07, 0.0, 0.08, 0.01, 0.13, 0.04, 0.03, 0.18, 0.06, 0.1, 0.2, 0.0, 0.0, 0.02, 0.03, 0.0, 0.0], "other_optical_frequencies_cm-1": [147, 177, 180, 199, 238, 256, 260, 276, 290, 309, 318, 331, 341, 354, 382, 389, 397, 397, 427, 442, 452, 461, 465, 491, 521, 523, 546, 574, 578, 588, 602, 605, 617, 649, 653, 657, 665, 754, 767, 769, 807, 812, 883, 893, 907, 930, 976, 981, 1012, 1025, 1059, 1122, 3723, 3735], "highest_polar_longitudinal_frequency_cm-1": 3735}, "measured": ["The measured static permittivity is 6.64, a mean over directions, by parallel-plate capacitance, on a single crystal (Shannon et al., American Mineralogist, 1992).", "The measured refractive index is 1.656, for light polarised along b (assessed by Fleischer et al., U.S. Geological Survey Bulletin 1627, 1984). In this crystal's measurements, a, b and c should be those of about 4.63, 14.32 and 4.78 Å. They haven't been renamed to suit the calculated cell, which may name its axes otherwise, as may the papers.", "A static permittivity can change greatly with temperature where a phonon is soft.", "An index that is measured with visible or near-infrared light lies above its long-wavelength limit, and the more so the nearer the light is to the gap.", "Measured: refractive index 1.66 (euclase, at 589 nm, anisotropic crystal).", "Measured: refractive index 1.65 (euclase, at 589 nm, single value listed).", "Measured: refractive index 1.655 (euclase, single crystal, at 589 nm, single value).", "Measured: size of the birefringence 0.019 (euclase, single crystal, at 589 nm).", "Measured: size of the birefringence 0.02 (euclase, at 589 nm)."], "structure": {"cell": {"a": 4.632, "b": 14.328, "c": 4.778, "beta": 100.26}, "sites": [["Be", "4e", 0.043, 0.1989, 0.3262], ["Al", "4e", 0.4574, 0.555, 0.2486], ["H", "4e", 0.512, 0.2043, 0.4783], ["Si", "4e", 0.0362, 0.6004, 0.6771], ["O", "4e", 0.0261, 0.7002, 0.8434], ["O", "4e", 0.1517, 0.6229, 0.3789], ["O", "4e", 0.2631, 0.5324, 0.8815], ["O", "4e", 0.2891, 0.0532, 0.8991], ["O", "4e", 0.3789, 0.168, 0.3418]], "relaxed_in": "r²SCAN", "starting_structure": "a measured one from the Crystallography Open Database"}, "ground_state": {"method": "r²SCAN", "program": "dft", "energy_above_hull_meV_per_atom": 0, "magnetic_order": "none"}, "notes_on_the_results": {"notes": ["Of the 3.78 that the ions add to the mean permittivity, 0.65 comes from the vibration at 394 cm⁻¹ (kinetic energy 61% O and 34% Al) and 0.30 from that at 443 cm⁻¹ (79% O and 11% Al). The polar vibrations' mean frequency, weighted by what each adds and taken over inverse squares, is 507 cm⁻¹. That leaves out those under 310 cm⁻¹, which together add only 0.05.", "The lowest optical vibration's kinetic energy is 55% O, 22% Al and 20% Si, and the highest one's 94% H.", "The structure's symmetry forbids piezoelectricity."], "on_the_method": {"known_error": "In our tests against measurements, in r²SCAN, electronic permittivities of main-group and closed-shell compounds were typically 4% too high (65 crystals), and static ones under 20 were 4% off (85, mostly measured at room temperature), but no tested crystal was molecular or hydrogen-bonded."}}, "run_times": {"this_property": ["r²SCAN DFPT Γ-point phonons, permittivity and Born charges with their ground state (36 atoms, 30 k-points, further k-points of its own for the field's response): 2.2 min on 16 vCPUs (Intel Xeon)."]}}